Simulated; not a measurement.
{"fragment": "CH3NHCH2CH", "formula": "C3H7N", "face": "Ni(111)", "about": "Part of a network of reactions for the thermal atomic layer deposition of Ni on itself. The slab was cut from the crystal at rev-vdW-DF2's lattice (a = 3.497 Å), and is 6.1 Å thick, with its lowest 50% of atoms held. It's a magnet in rev-vdW-DF2, with up to 0.7 μB on an atom, and the learned potentials that proposed its structures take no spin. In rev-vdW-DF2's tests of this slab with Cl, CO and an adatom, a finer k-mesh than the energies' moved an energy of adsorption by up to 0.01 eV (0.8%), a wider cell (where the site was the same) by 0.007 eV (0.4%), and more held layers by 0.01 eV (0.6%), where the percentages are of those energies' mean size. r²SCAN+rVV10 makes the clean slab a stronger magnet than rev-vdW-DF2 does (0.81 μB an atom against 0.65), and can stand apart on it: counted from CH₄ and H₂, it puts a C atom 0.48 eV higher, against at most 0.13 on the pure metals without spin.", "method": "Plane-wave PAW DFT. rev-vdW-DF2 made the structures and vibrations, from starts that learned potentials proposed, and r²SCAN+rVV10, optB88-vdW and RPBE are single points on those structures. optB88-vdW is close kin to rev-vdW-DF2, so their agreement shows little, and RPBE has no dispersion, so it binds large fragments too weakly. A star marks what is adsorbed. Each fragment is alone in its cell on a clean face, where a film that grows is crowded and rough. Energies are electronic, with no zero-point energy unless they say so. The slab is Ni64, with its lowest 32 atoms held, in a cell of 0.85 nm² by 22.5 Å, with a dipole correction. Its k-mesh is 2×2 shifted for structures and 3×3 shifted for energies, which are extrapolated from a Gaussian smearing of 0.2 eV. Each energy had a search for lower electronic states. rev-vdW-DF2's also tested for a magnet, and the other methods have spin only where it found one. Free molecules and solids were relaxed in rev-vdW-DF2 too, in cells and meshes of their own, and each method has one cutoff for them and the slab. Atoms count as bonded within 1.22 times the sum of their covalent radii plus 0.1 Å, and hollows of different stacking aren't told apart. Wavenumbers are with the slab held still, so by the reduced mass the stretch of a bond to one of its atoms is too low, by up to about half where that atom is much the lighter.", "search": "The learned potential PET-MAD relaxed 112 starts, which were made by docking it at random sites. It then tried 64 changes to the lowest. Another learned potential relaxed 144 more starts. DFT relaxed 3 of the proposed structures.", "known_errors": ["Against 9 binding energies of H, O and small molecules on Ru, Rh and Ir, derived from measurements, the mean absolute error was 0.33 eV (29% of the mean size) in rev-vdW-DF2, 0.49 (43%) in r²SCAN+rVV10, 0.33 (29%) in optB88-vdW and 0.29 (25%) in RPBE. In rev-vdW-DF2, all of them were too strong. RPBE's error is mostly that of NH₃ and two alkanes, which it binds too weakly or not at all. In rev-vdW-DF2, 7 differences between them of over 0.2 eV (0.61 on average) were 25% off, and 100% had the right sign. So rev-vdW-DF2 missed our pass mark (0.2 eV and 25%, with differences under 50% off and 85% right in sign). Trends between faces are barely tested. No measured case had a halogen, a precursor or a large ligand, or was on Mo or a compound.", "A random 75 early fragments were searched again, about three times as hard and from another seed. In rev-vdW-DF2 that found a state over 0.1 eV lower (3% of a mean formation energy) in 6 of them, by at most 0.8 eV. The larger ones among them had had about 50 to 65 starts on PET-MAD, where later ones have 112."], "first_starts_that_became_something_else_on_PET-MAD": {"CH3NHCH2C* + H*": 6, "CH3NHCHCH2*": 2, "CH3NHCHCH* + H*": 1}, "formation_energy_eV": {"reaction": "3 CH4(g) + NH3(g) → CH3NHCH2CH* + 4 H2(g)", "rev-vdW-DF2": 2.2, "r²SCAN+rVV10": 2.41, "optB88-vdW": 2.22, "RPBE": 3.89, "range": "1.69 eV, 63% of their mean size (0.21 eV without RPBE)", "signs": "agree"}, "in_rev-vdW-DF2": {"bonded": "C to 3 Ni; N to 1 Ni", "bonds_to_the_slab_Å": {"C1–Ni(s)": [1.9, 1.92, 2.08], "N6–Ni(s)": [2.04]}, "own_bonds_Å": {"C1–H2": 1.15, "C1–C3": 1.52, "C3–N6": 1.49, "N6–C8": 1.48}, "bader_charge_e": -0.27, "bader_charges_e": {"C1": -0.4, "C3": 0.32, "N6": -0.94, "C8": 0.3}, "work_function_eV": {"clean": 5.33, "with_it": 4.01}, "d_band_centre_of_the_bonded_atoms_when_clean_eV": -1.46, "moment_of_the_cell_μB": {"clean": 41.45, "with_it": 40.25}, "largest_move_of_a_slab_atom_Å": 0.16, "wavenumbers_cm-1": "80 115 134 194 249 320 340 358 464 529 627 851 871 968 995 1053 1099 1124 1231 1246 1310 1380 1393 1408 1436 1440 2471 2871 2913 2933 2997 3027 3282", "poses_and_their_eV_above_it_on_the_structures_mesh": [["C to 3 Ni; N to 1 Ni", 0.0], ["C to 3 Ni; N to 1 Ni", 0.05]], "structure_Å": "C1 0.00 0.00 1.37; H2 -0.91 0.53 1.83; C3 0.75 -0.60 2.54; H4 0.21 -1.49 2.91; H5 0.82 0.11 3.39; N6 2.13 -1.05 2.17; H7 2.74 -0.22 2.23; C8 2.65 -2.09 3.08; H9 3.70 -2.29 2.82; H10 2.08 -3.01 2.93; H11 2.57 -1.77 4.13; Ni(s) 1.06 0.84 0.04; Ni(s) -0.20 -1.35 0.02; Ni(s) -1.42 0.80 0.08; Ni(s) 2.32 -1.36 0.16"}, "run_times": ["a search for a fragment's poses with the learned potential PET-MAD (75 atoms): 654 s on 16 vCPUs (Intel Xeon).", "relaxations with a learned potential, and not DFT (75 atoms): 27 s on one shared H100.", "rev-vdW-DF2 relaxation of a slab, 4 runs (64 to 75 atoms): 78 to 696 s each on 16 vCPUs (AMD EPYC, Intel Xeon).", "rev-vdW-DF2 single point on a slab, with a search for lower electronic states, 3 runs (64 to 75 atoms): 145 to 307 s each on 16 vCPUs (AMD EPYC, Intel Xeon).", "r²SCAN+rVV10 single point on a slab, with a search for lower electronic states, 2 runs (64 to 75 atoms): 550 to 558 s each on 16 vCPUs (AMD EPYC, Intel Xeon).", "optB88-vdW single point on a slab, with a search for lower electronic states, 2 runs (64 to 75 atoms): 158 to 222 s each on 16 vCPUs (AMD EPYC, Intel Xeon).", "RPBE single point on a slab, with a search for lower electronic states, 2 runs (64 to 75 atoms): 108 to 316 s each on 16 vCPUs (AMD EPYC, Intel Xeon).", "rev-vdW-DF2 force constants of an adsorbate by finite differences in the DFT code, 2 runs (75 atoms): 746 to 2,924 s each on 16 vCPUs (Intel Xeon)."]}